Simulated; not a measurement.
{"series": "Br on Se in 2H-MoSe₂", "what_changes": "the dopant's concentration, and with it the shape of its ordered array", "about": "These values are gathered from the members' own records, and the series may have further members that aren't given here. A pair of members is compared in the methods that have both. The methods disagree on it if two put it in opposite orders, each by more than any stated margin, and it's otherwise too close to tell if one is within that margin. Signs are counted likewise. A percentage is null where the mean size is within the margin. Agreement between methods doesn't show that they're right.", "quantities": [{"quantity": "free electrons for each dopant, with holes negative", "methods_and_checks": ["Plane-wave PAW calculations in VASP 6.6.1 (our patched build) of ordered supercells with the undoped lattice, on r²SCAN's structures (with rVV10 in a layered host), with no spin–orbit coupling. Our own script unfolds their bands onto the host's."], "members": [{"member": "1% of the Se sites (3.2×10²⁰ cm⁻³)", "note": "In TASK and LAK it has a moment. In TASK and LAK its carriers are neither clearly free nor clearly bound. In TASK and LAK a band edge isn't well defined. In r²SCAN it mixes so much with the band that its mass is rough.", "r²SCAN": 1.0}, {"member": "1.56% of the Se sites (5.0×10²⁰ cm⁻³)", "note": "In r²SCAN, TASK and LAK it has a moment. In r²SCAN, TASK and LAK its carriers are neither clearly free nor clearly bound. In r²SCAN, TASK and LAK a band edge isn't well defined."}, {"member": "2.08% of the Se sites (6.7×10²⁰ cm⁻³)", "note": "In TASK and LAK it has a moment. In HSE06, TASK and LAK its carriers are neither clearly free nor clearly bound. In TASK and LAK a band edge isn't well defined.", "r²SCAN": 1.0}, {"member": "6.25% of the Se sites (2.0×10²¹ cm⁻³)", "note": "In HSE06, r²SCAN, TASK and LAK it has a moment. In HSE06, TASK and LAK its carriers are neither clearly free nor clearly bound. In HSE06, TASK and LAK a band edge isn't well defined.", "r²SCAN": 1.0}]}, {"quantity": "the change in the gap between the host's band edges, at the undoped lattice, in eV", "methods_and_checks": ["Plane-wave PAW calculations in VASP 6.6.1 (our patched build) of ordered supercells with the undoped lattice, on r²SCAN's structures (with rVV10 in a layered host), with no spin–orbit coupling. Our own script unfolds their bands onto the host's. None of these functionals has the carriers' dynamical screening, which narrows a real doped crystal's gap, and only the hybrid has part of their exchange. The gap's narrowing by carriers missed our check: for Si in β-Ga₂O₃ and Zn in GaAs, HSE06 gave only about 12% of that inferred from measurements, and the meta-GGAs about 5%. For 11 isovalent dopants in tetrahedral hosts and In₂O₃, HSE06's change of gap, with the lattice free, always had the measured sign, and a median error of 0.02 eV, or 18% (15 to 34% in the meta-GGAs). It missed our check on the differences between one host's dopants. The array's shape matters. For 147 dopants in two shapes of cell, scaled to one concentration, r²SCAN's change of gap differed by a median of 0.012 eV (28% of it), and for one in ten by over 0.04 eV, or more than its own size. The edges are the host's own, at Γ and at 0.54 of the way from Γ to K, and each is the mean of any states that the dopant splits, at one k-point of the cell. Its own states, a split-off one or another valley may lie further into the gap."], "members": [{"member": "1% of the Se sites (3.2×10²⁰ cm⁻³)", "note": "In TASK and LAK it has a moment. In TASK and LAK its carriers are neither clearly free nor clearly bound. In TASK and LAK a band edge isn't well defined. In r²SCAN it mixes so much with the band that its mass is rough.", "r²SCAN": -0.034}, {"member": "1.56% of the Se sites (5.0×10²⁰ cm⁻³)", "note": "In r²SCAN, TASK and LAK it has a moment. In r²SCAN, TASK and LAK its carriers are neither clearly free nor clearly bound. In r²SCAN, TASK and LAK a band edge isn't well defined."}, {"member": "2.08% of the Se sites (6.7×10²⁰ cm⁻³)", "note": "In TASK and LAK it has a moment. In HSE06, TASK and LAK its carriers are neither clearly free nor clearly bound. In TASK and LAK a band edge isn't well defined.", "HSE06": -0.043, "r²SCAN": -0.04}, {"member": "6.25% of the Se sites (2.0×10²¹ cm⁻³)", "note": "In HSE06, r²SCAN, TASK and LAK it has a moment. In HSE06, TASK and LAK its carriers are neither clearly free nor clearly bound. In HSE06, TASK and LAK a band edge isn't well defined.", "r²SCAN": -0.11}]}, {"quantity": "the change in the gap once the lattice is free, in eV", "methods_and_checks": ["Plane-wave PAW calculations in VASP 6.6.1 (our patched build) of ordered supercells with the undoped lattice, on r²SCAN's structures (with rVV10 in a layered host), with no spin–orbit coupling. Our own script unfolds their bands onto the host's. None of these functionals has the carriers' dynamical screening, which narrows a real doped crystal's gap, and only the hybrid has part of their exchange. The gap's narrowing by carriers missed our check: for Si in β-Ga₂O₃ and Zn in GaAs, HSE06 gave only about 12% of that inferred from measurements, and the meta-GGAs about 5%. For 11 isovalent dopants in tetrahedral hosts and In₂O₃, HSE06's change of gap, with the lattice free, always had the measured sign, and a median error of 0.02 eV, or 18% (15 to 34% in the meta-GGAs). It missed our check on the differences between one host's dopants. The array's shape matters. For 147 dopants in two shapes of cell, scaled to one concentration, r²SCAN's change of gap differed by a median of 0.012 eV (28% of it), and for one in ten by over 0.04 eV, or more than its own size. The edges are the host's own, at Γ and at 0.54 of the way from Γ to K, and each is the mean of any states that the dopant splits, at one k-point of the cell. Its own states, a split-off one or another valley may lie further into the gap. To that is added the undoped host's change of gap, in r²SCAN+rVV10, under the strain that would free the doped cell."], "members": [{"member": "1.56% of the Se sites (5.0×10²⁰ cm⁻³)", "note": "In r²SCAN, TASK and LAK it has a moment. In r²SCAN, TASK and LAK its carriers are neither clearly free nor clearly bound. In r²SCAN, TASK and LAK a band edge isn't well defined."}, {"member": "2.08% of the Se sites (6.7×10²⁰ cm⁻³)", "note": "In TASK and LAK it has a moment. In HSE06, TASK and LAK its carriers are neither clearly free nor clearly bound. In TASK and LAK a band edge isn't well defined.", "HSE06": -0.046, "r²SCAN": -0.043}, {"member": "6.25% of the Se sites (2.0×10²¹ cm⁻³)", "note": "In HSE06, r²SCAN, TASK and LAK it has a moment. In HSE06, TASK and LAK its carriers are neither clearly free nor clearly bound. In HSE06, TASK and LAK a band edge isn't well defined.", "r²SCAN": -0.113}]}, {"quantity": "the lattice's mean linear strain over the dopants' density, in Å³", "methods_and_checks": [{"for": ["1.56% of the Se sites (5.0×10²⁰ cm⁻³)"], "about": "r²SCAN+rVV10 in VASP 6.6.1 (our patched build): the stress of an ordered supercell, relaxed at the undoped lattice, over the host's stiffness. Against measured lattices, for 17 dopants in Si, Ge, diamond, GaAs, GaSb and two oxides, the median error in the strain over the dopants' density was 0.25 Å³, or 9%, with every sign right, which passed our check. In those oxides, Nb's in SrTiO₃ was 1% too large, and Sn's in In₂O₃ 37% too small. It has no layered host."}, {"for": ["2.08% of the Se sites (6.7×10²⁰ cm⁻³)", "6.25% of the Se sites (2.0×10²¹ cm⁻³)"], "about": "r²SCAN+rVV10 in VASP 6.6.1 (our patched build): the stress of an ordered supercell, relaxed at the undoped lattice, over the host's stiffness. Against measured lattices, for 17 dopants in Si, Ge, diamond, GaAs, GaSb and two oxides, the median error in the strain over the dopants' density was 0.25 Å³, or 9%, with every sign right, which passed our check. In those oxides, Nb's in SrTiO₃ was 1% too large, and Sn's in In₂O₃ 37% too small. It has no layered host. "}], "members": [{"member": "1.56% of the Se sites (5.0×10²⁰ cm⁻³)", "note": "In r²SCAN, TASK and LAK it has a moment. In r²SCAN, TASK and LAK its carriers are neither clearly free nor clearly bound. In r²SCAN, TASK and LAK a band edge isn't well defined.", "r²SCAN+rVV10": -0.35}, {"member": "2.08% of the Se sites (6.7×10²⁰ cm⁻³)", "note": "In TASK and LAK it has a moment. In HSE06, TASK and LAK its carriers are neither clearly free nor clearly bound. In TASK and LAK a band edge isn't well defined.", "r²SCAN+rVV10": -0.38}, {"member": "6.25% of the Se sites (2.0×10²¹ cm⁻³)", "note": "In HSE06, r²SCAN, TASK and LAK it has a moment. In HSE06, TASK and LAK its carriers are neither clearly free nor clearly bound. In HSE06, TASK and LAK a band edge isn't well defined.", "r²SCAN+rVV10": 0.34}]}, {"quantity": "the strain across c over the dopants' density, in Å³", "methods_and_checks": [{"for": ["1.56% of the Se sites (5.0×10²⁰ cm⁻³)"], "about": "r²SCAN+rVV10 in VASP 6.6.1 (our patched build): the stress of an ordered supercell, relaxed at the undoped lattice, over the host's stiffness. Against measured lattices, for 17 dopants in Si, Ge, diamond, GaAs, GaSb and two oxides, the median error in the strain over the dopants' density was 0.25 Å³, or 9%, with every sign right, which passed our check. In those oxides, Nb's in SrTiO₃ was 1% too large, and Sn's in In₂O₃ 37% too small. It has no layered host."}, {"for": ["2.08% of the Se sites (6.7×10²⁰ cm⁻³)", "6.25% of the Se sites (2.0×10²¹ cm⁻³)"], "about": "r²SCAN+rVV10 in VASP 6.6.1 (our patched build): the stress of an ordered supercell, relaxed at the undoped lattice, over the host's stiffness. Against measured lattices, for 17 dopants in Si, Ge, diamond, GaAs, GaSb and two oxides, the median error in the strain over the dopants' density was 0.25 Å³, or 9%, with every sign right, which passed our check. In those oxides, Nb's in SrTiO₃ was 1% too large, and Sn's in In₂O₃ 37% too small. It has no layered host. "}], "members": [{"member": "1.56% of the Se sites (5.0×10²⁰ cm⁻³)", "note": "In r²SCAN, TASK and LAK it has a moment. In r²SCAN, TASK and LAK its carriers are neither clearly free nor clearly bound. In r²SCAN, TASK and LAK a band edge isn't well defined.", "r²SCAN+rVV10": -0.04}, {"member": "2.08% of the Se sites (6.7×10²⁰ cm⁻³)", "note": "In TASK and LAK it has a moment. In HSE06, TASK and LAK its carriers are neither clearly free nor clearly bound. In TASK and LAK a band edge isn't well defined.", "r²SCAN+rVV10": -0.07}, {"member": "6.25% of the Se sites (2.0×10²¹ cm⁻³)", "note": "In HSE06, r²SCAN, TASK and LAK it has a moment. In HSE06, TASK and LAK its carriers are neither clearly free nor clearly bound. In HSE06, TASK and LAK a band edge isn't well defined.", "r²SCAN+rVV10": 0.6}]}, {"quantity": "the strain along c over the dopants' density, in Å³", "methods_and_checks": [{"for": ["1.56% of the Se sites (5.0×10²⁰ cm⁻³)"], "about": "r²SCAN+rVV10 in VASP 6.6.1 (our patched build): the stress of an ordered supercell, relaxed at the undoped lattice, over the host's stiffness. Against measured lattices, for 17 dopants in Si, Ge, diamond, GaAs, GaSb and two oxides, the median error in the strain over the dopants' density was 0.25 Å³, or 9%, with every sign right, which passed our check. In those oxides, Nb's in SrTiO₃ was 1% too large, and Sn's in In₂O₃ 37% too small. It has no layered host."}, {"for": ["2.08% of the Se sites (6.7×10²⁰ cm⁻³)", "6.25% of the Se sites (2.0×10²¹ cm⁻³)"], "about": "r²SCAN+rVV10 in VASP 6.6.1 (our patched build): the stress of an ordered supercell, relaxed at the undoped lattice, over the host's stiffness. Against measured lattices, for 17 dopants in Si, Ge, diamond, GaAs, GaSb and two oxides, the median error in the strain over the dopants' density was 0.25 Å³, or 9%, with every sign right, which passed our check. In those oxides, Nb's in SrTiO₃ was 1% too large, and Sn's in In₂O₃ 37% too small. It has no layered host. "}], "members": [{"member": "1.56% of the Se sites (5.0×10²⁰ cm⁻³)", "note": "In r²SCAN, TASK and LAK it has a moment. In r²SCAN, TASK and LAK its carriers are neither clearly free nor clearly bound. In r²SCAN, TASK and LAK a band edge isn't well defined.", "r²SCAN+rVV10": -0.96}, {"member": "2.08% of the Se sites (6.7×10²⁰ cm⁻³)", "note": "In TASK and LAK it has a moment. In HSE06, TASK and LAK its carriers are neither clearly free nor clearly bound. In TASK and LAK a band edge isn't well defined.", "r²SCAN+rVV10": -1.0}, {"member": "6.25% of the Se sites (2.0×10²¹ cm⁻³)", "note": "In HSE06, r²SCAN, TASK and LAK it has a moment. In HSE06, TASK and LAK its carriers are neither clearly free nor clearly bound. In HSE06, TASK and LAK a band edge isn't well defined.", "r²SCAN+rVV10": -0.17}]}]}